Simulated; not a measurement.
{"what": "Modifying a surface, as before an etch: O replaced by 2 Cl, on bare monoclinic HfO₂(-111)", "coverage": "4 exchanges in the cell, which is 3.1 per nm², or 4/3 for each (1×1) cell of the unreconstructed face", "series": "The coverage changes, through 1, 2, 4, 7 and 9 in the cell.", "method": "Plane-wave PAW DFT in our DFT code, with a smooth cutoff centred on 570 eV, a Γ-centred 2×2 mesh, a dipole correction, and Gaussian smearing of 0.02 eV, extrapolated to zero. Slabs and gases were relaxed in r²SCAN+rVV10. RPBE, rev-vdW-DF2 and HSE06 are single points on the r²SCAN+rVV10 structures and lattice, and of those only rev-vdW-DF2 has dispersion. The cell keeps the untreated lattice, so a modified layer can be strained. Energies have no zero-point, thermal or spin–orbit terms, and none is a barrier. Each slab's energy had a search for lower electronic states, spin-polarised ones included (a lighter one in HSE06). Each gas is the lowest of a few shapes, in each functional's own lowest spin, which needn't be the measured ground state.", "starting_surface": "Hf₃₆O₇₂, over 131.0 Å². The slab was cut from the bulk crystal, with 3 trilayers, of which the lowest is held. Its back is bare and relaxed.", "search": "Basin hopping with short anneals, on the learned potentials PET-MAD-XS and PET-MAD-S (1.6), which have no spin, tried 9,087 structures, with the added atoms on the surface, in its bonds and beneath it. The lowest structures on like materials and with other added elements were also tried here, first on a learned potential. The surface's own atoms could move, but none was added or lost beyond the exchange, which fixes only the net composition. A structure didn't count if a molecule had come off, if two like added atoms had bonded, if one lay among the held atoms, or if it stood over 6 Å above the starting top. DFT calculated 16 of them and relaxed 10, with PET-MAD-S choosing the optimiser's steps. The lowest in this cell needn't be the real surface's form, nor one that it can reach.", "known_errors": "This surface's values haven't been checked against measurements. On elemental metals, r²SCAN+rVV10 overbound 14 measured adatoms by a mean 12% of their bonds (0.41 eV), and RPBE erred by 5%. Against nine measured enthalpies of reactions among main-group gases, the bare electronic energies were off by a mean 2% (0.16 eV) in r²SCAN+rVV10, 8% in RPBE, 5% in rev-vdW-DF2 and 2% in HSE06. Against four of tungsten's fluorides, which also lack spin–orbit coupling, r²SCAN+rVV10 overbound by a mean 7% (0.9 eV). Removal energies haven't been checked against measurements, and aren't etch rates. They can jump by several eV between coverages, with how well the hole heals. Of about 1,600 whose remaining atoms another calculation also reached, a fifth were over 10% lower with the rest in its lowest known form. RPBE's removal energies can be far below the others'. In one test each on Si, TiN and HfO₂, relaxing the slabs in RPBE at its own volume raised them by 1, 5 and 19% (up to 0.65 eV), which closed under a fifth of that difference. A second search, twice as hard and from another seed, ended over 0.05 eV a cell above or below the first in 3 of 78 plain overlayers, and in 33 of 76 rebuilt layers. Those 33 differed by a median 3% of the mean reaction energy (0.04 eV), and four by over 10%. On the same structures and one k-point, VASP differed from our DFT code by a mean 0.7% in both 173 reaction energies (0.01 eV) and 100 removal energies (0.03 eV).", "lowest_structure_in_r²SCAN+rVV10": "The added atoms lie on the surface, and break none of its back bonds.", "reaction_energies_eV (negative is downhill)": [{"reaction": "O(surface) + 2 HCl(g) → 2 Cl(surface) + H₂O(g)", "mean_from_the_starting_surface": {"r²SCAN+rVV10": -1.83, "RPBE": -0.77, "rev-vdW-DF2": -1.53, "HSE06": -1.44}, "methods_on_its_sign": "they agree", "mean_from_2_to_4_in_the_cell": {"r²SCAN+rVV10": -1.33, "RPBE": -0.3, "rev-vdW-DF2": -1.06, "HSE06": -0.95}}, {"reaction": "O(surface) + Cl₂(g) → 2 Cl(surface) + 1/2 O₂(g)", "mean_from_the_starting_surface": {"r²SCAN+rVV10": -1.27, "RPBE": -0.22, "rev-vdW-DF2": -0.83, "HSE06": -0.78}, "methods_on_its_sign": "they agree"}], "taking_off_an_atom": {"about": "The energy to take one atom of the surface into the gas, alone or with ligands from within 5 Å. PET-MAD-S ranked up to 12 unlike atoms that have enough within that reach, mostly with only their own and the nearest others, and DFT relaxed what the easiest of those left behind. That had no further search, so each value is an upper bound on its reaction's energy in this cell. A lone atom was taken from a modified site. Bonds and moves are net changes, since a like atom can drop into the hole. Only these products were tried.", "from_this_surface": [{"leaves_as": "HfCl₄(g)", "its_unpaired_electrons_in_r²SCAN+rVV10": 0, "energy_eV": {"r²SCAN+rVV10": 6.13, "RPBE": 1.78, "rev-vdW-DF2": 5.12, "HSE06": 4.3}, "methods_on_the_sign": "they agree", "bonds_cut": {"Hf–O": 6, "Hf–Cl": 6}, "net_bonds_gained_by_the_rest": {"Hf–Cl": -2}, "its_ligands": "It had 1 of its 4 ligands, and took 3 from other atoms.", "atoms_tried": 11, "largest_move_of_the_rest_Å": 1.26}]}, "the_modified_layer": {"about": "All in r²SCAN+rVV10, as means over each group. For the surface's own atoms, two numbers are the values before and after the modification. Bonds are judged by distance. A back bond joins two of the starting surface's atoms, other than H and terminal groups, and counts as broken once it's 25% longer or another atom has gone into it. ICOHP (more negative for a stronger covalent bond, and not a bond energy) and the bond order ICOBI come from our DFT code's own, still provisional projection, and compare only between bonds of the same elements. Bader's charges are left out where their basins are in doubt. Löwdin's depend on the projection, and show only trends.", "added_atoms": [{"atoms": "6 Cl, bonded to 2 Hf", "height_over_those_Å": 1.96, "Bader_charge_e": -0.68, "Löwdin_charge_e": -0.29, "Cl–Hf": {"length_Å": 2.632, "range_Å": [2.53, 2.86], "ICOHP_eV": -3.17, "ICOBI": 0.48}}, {"atoms": "1 Cl, bonded to 3 Hf", "height_over_those_Å": 1.47, "Bader_charge_e": -0.71, "Löwdin_charge_e": -0.26, "Cl–Hf": {"length_Å": 2.708, "range_Å": [2.68, 2.74], "ICOHP_eV": -2.54, "ICOBI": 0.36}}, {"atoms": "1 Cl, bonded to 1 Hf", "height_over_those_Å": 2.38, "Bader_charge_e": -0.68, "Löwdin_charge_e": -0.37, "Cl–Hf": {"length_Å": 2.396, "ICOHP_eV": -5.4, "ICOBI": 0.88}}], "lowest_and_highest_added_atom_over_the_starting_top_Å": [0.28, 1.37], "mean_distance_to_the_nearest_like_added_atom_Å": {"Cl": 3.51}, "the_surface's_atoms": [{"atoms": "8 Hf, bonded to 1 Cl of the added atoms", "rise_Å": -0.05, "Bader_charge_e": [2.69, 2.68], "change_of_Löwdin_charge_e": -0.08, "back_bonds_an_atom": {"before": 6.4, "kept": 5.9, "lost_in_the_exchange": 0.5}, "kept_back_bonds": {"to": "O", "length_Å": [2.149, 2.129], "ICOHP_eV": [-4.43, -4.53], "ICOBI": [0.547, 0.544]}}, {"atoms": "4 Hf, bonded to 2 Cl of the added atoms", "rise_Å": 0.0, "Bader_charge_e": [2.69, 2.67], "change_of_Löwdin_charge_e": -0.11, "back_bonds_an_atom": {"before": 6.0, "kept": 4.8, "lost_in_the_exchange": 1.2}, "kept_back_bonds": {"to": "O", "length_Å": [2.147, 2.09], "ICOHP_eV": [-4.49, -4.95], "ICOBI": [0.555, 0.606]}}], "broken_back_bonds_in_the_cell": 0}, "levels_eV": {"about": "The edges are the highest filled and lowest empty levels on the mesh, from the vacuum over the top face. The whole slab's are often states of its untreated back. They are a thin slab's, which may be surface states, and aren't the bulk's ionisation energy or electron affinity.", "edges": {"r²SCAN+rVV10": {"before": {"whole_slab": [-6.84, -2.36]}, "after": {"whole_slab": [-7.59, -3.72]}}, "HSE06": {"before": {"whole_slab": [-7.53, -1.91]}, "after": {"whole_slab": [-8.17, -3.33]}}}, "rise_of_the_vacuum_level_over_the_held_atoms'_potential": {"r²SCAN+rVV10": 1.13, "RPBE": 1.16, "rev-vdW-DF2": 1.03, "HSE06": 1.17}}, "other_structures": {"others_that_r²SCAN+rVV10_relaxed_to_within_0.01_to_0.2_eV_a_cell": 2, "some_with_other_sites_or_bonds (which needn't be the next lowest)": [{"r²SCAN+rVV10_energy_above_this_one_eV_a_cell": 1.38, "added_atoms": "7 Cl bonded to 2 Hf; 1 Cl bonded to 1 Hf. Broken bonds of the surface's own: 2."}]}, "structure": {"about": "Relaxed in r²SCAN+rVV10, in Cartesian Å, and without its 62 deepest atoms.", "cell": [[11.87, 0.0, 0.0], [-4.945, 11.033, 0.0], [0.0, 0.0, 28.0]], "added": ["Cl -0.88 7.09 12.15", "Cl 6.29 2.71 11.65", "Cl 2.77 6.77 11.65", "Cl -2.86 10.40 11.65", "Cl 0.54 2.70 11.40", "Cl 6.71 6.18 11.38", "Cl 1.14 10.08 11.34", "Cl 9.44 1.56 11.06"], "others": ["O 3.29 1.72 10.24", "O 3.94 9.05 10.20", "O -2.36 5.29 10.18", "Hf 4.92 7.18 9.89", "O 6.37 8.79 9.86", "O 4.10 5.20 9.85", "Hf -1.19 3.67 9.83", "Hf -0.71 10.88 9.82", "Hf -1.10 6.97 9.76", "O 0.13 5.13 9.73", "O -1.52 8.95 9.71", "Hf 4.49 3.25 9.54", "Hf 5.21 10.47 9.53", "Hf -3.57 9.37 9.44", "O 0.18 0.18 9.44", "Hf 2.06 5.71 9.42", "Hf 7.38 2.01 9.40", "O 0.89 7.50 9.37", "O 5.55 1.34 9.27", "Hf 1.52 1.72 9.18", "Hf 2.13 9.05 9.17", "Hf 7.76 5.39 9.14", "O 6.45 3.85 9.07", "O -3.23 7.35 8.90", "O 8.15 0.12 8.86", "O 2.37 3.68 8.83", "O 8.89 3.40 8.68", "O 3.27 7.27 8.58", "O -2.39 11.00 8.57", "O -0.26 2.67 8.39", "O 6.05 6.48 8.35", "O 0.47 10.02 8.34", "O -1.13 6.54 7.64", "O 5.16 10.18 7.59", "O 4.42 2.92 7.55", "O -3.97 9.30 7.30", "O 1.64 5.63 7.27", "O 7.24 1.92 7.21", "O 8.07 5.47 7.08", "O 2.47 9.20 7.07", "O 1.75 1.85 7.05", "Hf -2.79 7.46 6.80"]}, "run_times": ["r²SCAN+rVV10 relaxation of the starting surface in our DFT code, with other functionals' single points (108 atoms): 774 s on 16 vCPUs (AMD EPYC).", "r²SCAN+rVV10 relaxations of a gas in our DFT code, with other functionals' single points, 5 runs (2 to 5 atoms): 93 to 800 s each on 8 vCPUs (AMD EPYC).", "relaxations with the treatment undone, on the learned potential PET-MAD-S (1.6): 139 s on 16 vCPUs (AMD EPYC 9755).", "HSE06 single points in our DFT code, from r²SCAN+rVV10's states, 2 runs (108 to 112 atoms): 64 to 94 s each on one H200.", "basin hopping on the learned potentials PET-MAD-XS and PET-MAD-S (1.6), 2 runs (112 atoms): 2,248 to 3,200 s each on 16 vCPUs (AMD EPYC, Intel Xeon).", "r²SCAN+rVV10 relaxations of a coverage's candidates in our DFT code, with other functionals' single points (112 atoms): 2,587 s on 16 vCPUs (AMD EPYC).", "relaxations with a learned potential, and not DFT, 2 runs (112 atoms): 2 s each on one shared H100.", "r²SCAN+rVV10 relaxations of the surfaces that products leave behind, in our DFT code, with other functionals' single points (107 atoms): 1,428 s on 16 vCPUs (AMD EPYC)."]}